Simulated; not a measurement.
{"formula": "In2UI4Cl2", "space_group": "C2/m", "property": "orbital make-up of the electronic states", "method": {"name": "r²SCAN+rVV10, with Löwdin's projections of the states", "program": "our DFT code", "known_error": "In our tests on 61 crystals, our DFT code and VASP agreed within 0.05 eV on a centre and 1 point on a share nine times in ten, but another choice of orbitals often changes a share by 10 to 60% of itself, and typically moves a centre by 0.1 eV, or by 0.3 for an early metal's d and 0.7 for a metal's p."}, "notes": ["Our DFT code projects the states on free atoms' orbitals, made orthogonal by Löwdin's method, and our own script averages over energy, so counts and shares are approximate.", "A shell's centre is the mean energy of the middle 80% of its filled states, over all its element's atoms, and its marks are the means around their 10% and 90% points. Its count includes its share of the bonds, so a formally empty shell has one too.", "Energies are from the valence-band top, and states are counted down to −12 eV, or −17 for In 5s, In 5p, U 6d, I 5p and Cl 3p. A shell may have gaps between its marks, so its centre is a mean and needn't be a level. Weight in a distant band can pull a mark far out, and the centre too.", "In reality the 5f states of U are much changed by spin–orbit coupling and by correlation, which are left out, so their figures are only a rough guide.", "The shares of the highest filled and the lowest empty state are means over any states that are degenerate with them. Those within 0.3 eV can differ, since a flatter band nearby can outweigh that state.", "The rest of the states lies in shells that aren't named, such as most elements' outer s, or in no orbital, as between the atoms. Most metals' empty p shells aren't projected on, so their neighbours' counts and shares take in part of that weight.", "The d shell of U is wide enough to take in part of the neighbours' states, so its weight in the filled states can be too high.", "These states are calculated without spin–orbit coupling, which would split I 5p and In 5p.", "The remaining notes are on the crystal's structure and ground state.", "A partly filled 5f shell has several states in r²SCAN, and a calculation can end in one that is up to 0.1 eV per atom above the lowest, with another gap and another ranking of the magnetic orders.", "The ground state's moments on uranium are the spins alone, without the orbital moments that spin–orbit coupling brings. The real moments on uranium, and their order, may be quite different, or they may vanish.", "r²SCAN puts the filled 5f levels of uranium too high and the empty ones too low, so the real gap may be much wider than r²SCAN's, as it was by 1.5 to 2 eV in our tests of three dioxides.", "With spin–orbit coupling a gap in r²SCAN+rVV10 is usually too narrow, so it needn't be nearer the real one than the gap without.", "r²SCAN+rVV10 can choose the wrong magnetic order, or give one to a crystal that really has none."], "caution": "The crystal's structure or ground state is in some doubt; see the notes after the results.", "structure": {"cell": {"a": 12.997, "b": 8.243, "c": 6.379, "beta": 97.96}, "sites": [["In", "4i", 0.3181, 0, 0.7693], ["U", "2a", 0, 0, 0], ["I", "8j", 0.1129, 0.2594, 0.7814], ["Cl", "4i", 0.1499, 0, 0.3019]], "relaxed_in": "r²SCAN+rVV10", "starting_structure": "a calculated one from the Alexandria database"}, "values": {"filled_shells": {"In 5s": {"electrons_per_atom": 2.0, "centre_eV": -2.99, "lower_mark_eV": -4.8, "upper_mark_eV": -0.9}, "In 5p": {"electrons_per_atom": 0.9, "centre_eV": null, "lower_mark_eV": null, "upper_mark_eV": -1.2}, "U 6d": {"electrons_per_atom": 2.3, "centre_eV": null, "lower_mark_eV": null, "upper_mark_eV": -1.9}, "U 5f": {"electrons_per_atom": 2.9, "centre_eV": -0.76, "lower_mark_eV": -2.8, "upper_mark_eV": -0.1}, "I 5p": {"electrons_per_atom": 5.2, "centre_eV": -2.11, "lower_mark_eV": -3.8, "upper_mark_eV": -1.1}, "Cl 3p": {"electrons_per_atom": 5.3, "centre_eV": -3.39, "lower_mark_eV": -4.6, "upper_mark_eV": -2.2}}, "shares_within_0.3_eV_of_the_valence_band_top_percent": {"U 5f": 84, "I 5p": 13, "In 5s": 1, "In 5p": 1, "Cl 3p": 1, "the rest": 1}, "shares_within_0.3_eV_of_the_conduction_band_bottom_percent": {"U 5f": 85, "Cl 3p": 7, "I 5p": 5, "In 5p": 1, "the rest": 2}, "shares_of_the_highest_filled_state_percent": {"U 5f": 75, "I 5p": 23, "Cl 3p": 1}, "shares_of_the_lowest_empty_state_percent": {"U 5f": 78, "Cl 3p": 8, "In 5p": 7, "I 5p": 3, "the rest": 3}, "other_spins_edge_below_the_valence_band_top_eV": 0.6, "other_spins_edge_above_the_conduction_band_bottom_eV": 0.86, "top_and_bottom_have_opposite_spins": false}, "ground_state": {"method": "r²SCAN+rVV10", "program": "our DFT code", "energy_above_hull_meV_per_atom": 91, "magnetic_order": "ferromagnetic", "kind_of_order_is_decided_in_this_method": false}, "notes_on_the_results": {"notes": ["Part of In 5p lies far down, among the s bands, which pull its lower mark down to −12.4 eV, and can pull its centre too, which comes out at −3.82 eV, so neither is given as a value.", "Part of U 6d lies far down, among the s bands, which pull its lower mark down to −13.7 eV, and can pull its centre too, which comes out at −4.60 eV, so neither is given as a value.", "The remaining notes are on the crystal's structure and ground state.", "The crystal's relaxation moved far from the starting structure.", "The magnetic order is undecided, since the lowest states are too close to rank with confidence.", "The gap depends on the order: in r²SCAN+rVV10 and on the same k-points, another state, with opposed spins and no net moment, has a gap that is 0.09 eV wider."]}, "run_times": {"this_property": ["Our DFT code, r²SCAN+rVV10 single point with density of states (9 atoms, 5×5×5 k-mesh, 576-point k-mesh for the density of states, spin-polarised): 2.8 min on 16 vCPUs (Intel Xeon)."]}}